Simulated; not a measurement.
{"formula": "K2TlTiBr6", "space_group": "P-1", "property": "refractive index and optical absorption", "method": {"name": "r²SCAN+U+rVV10 by independent particles, moved to HSE06's gap, without excitons, local fields, phonons or spin–orbit coupling", "program": "dft", "known_error": "We have no test on magnets, and in our tests on 54 other crystals with direct gaps over 1.2 eV, it missed the refractive index measured below the gap by 3% on average."}, "notes": ["In a magnet one shift for all transitions is crude, and those within an ion's own shell, which colour many such crystals, are missing. If p, d or f levels of Tl form a band edge, spin–orbit coupling mixes them, which can brighten a weak or forbidden transition, though not one that parity forbids, and can shrink the spread between polarisations.", "The onsets share the error of HSE06's gap. In our tests on 44 magnetic insulators of 3d metals, HSE06 missed the measured gap, mostly an edge of absorption, by 0.7 eV on average, and was usually too wide.", "Coordinates of k are in the reciprocal axes of the conventional cell.", "The remaining notes are on the crystal's structure and ground state.", "In our tests on five chlorides and bromides, the gap in r²SCAN with a U was up to 1.5 eV too narrow.", "r²SCAN+U+rVV10 can choose the wrong magnetic order, or give one to a crystal that really has none.", "A U can give moments to a compound with one d electron that really has none, as it does the metal SrVO₃, and VO₂, whose ions really pair.", "With a U, an order of the d orbitals can distort a crystal far more than it really does."], "caution": "Some of these results are doubtful; see the notes after them.", "structure": {"cell": {"a": 7.445, "b": 7.66, "c": 7.671, "alpha": 64.61, "beta": 64.69, "gamma": 64.33}, "sites": [["K", "2i", 0.2675, 0.2749, 0.2605], ["Tl", "1a", 0, 0, 0], ["Ti", "1h", 0.5, 0.5, 0.5], ["Br", "2i", 0.1726, 0.6928, 0.376], ["Br", "2i", 0.2899, 0.6234, 0.8228], ["Br", "2i", 0.3839, 0.1752, 0.6933]], "relaxed_in": "r²SCAN+U+rVV10 (U = 1.4 eV on Ti)", "starting_structure": "a calculated one from the Alexandria database"}, "values": {"refractive_index_at_long_wavelengths": 1.88, "electronic_permittivity": 3.53, "refractive_index_at_589_nm": 1.95, "refractive_index_at_589_nm_by_polarisation": {"at 19° from c": 1.93, "at 41° from a": 1.96, "at 46° from b": 1.97}, "birefringence_at_long_wavelengths": 0.034, "birefringence_at_589_nm": 0.037, "abbe_number": null, "onset_of_direct_absorption_at_1_per_μm_eV": 2.79, "onset_above_band_gap_eV": 0.28, "onset_of_direct_absorption_at_10_per_μm_eV": 3.97, "direct_absorption_at_589_nm_per_μm": 0, "efficiency_of_an_ideal_solar_cell_0.5_μm_thick_by_direct_absorption_percent": 4.3}, "ground_state": {"method": "r²SCAN+U+rVV10", "program": "dft", "energy_above_hull_meV_per_atom": 29, "magnetic_order": "ferromagnetic", "kind_of_order_is_decided_in_this_method": false}, "notes_on_the_results": {"notes": ["Every transition is moved up by 0.91 eV, which makes the least direct gap 2.60 eV, as in HSE06. The band gap in HSE06 is 2.51 eV, and without phonons nothing is absorbed between the two.", "The transition across r²SCAN+U+rVV10's least direct gap, at the zone-boundary point k = (0, 0, 0.5), is forbidden or nearly so: its Kane energy 2|p|²/m is under 0.01 eV. The first transition at that point whose mean Kane energy is 1 eV or more lies 2.10 eV higher.", "Some polarisation reaches 1 per μm at 2.77 eV, but from 2.94 to 3.19 eV none does, and only at 3.33 eV do they all. The first polarisation lies at 43° from b and the last at 54° from c, 73° apart. In between, the strongest absorption falls back to 0.00 per μm, at 3.07 eV.", "Up to 10 eV, the mean ε₂, smoothed by 0.1 eV, has 5 peaks, of which the lowest in energy and the most prominent are 0.83 at 3.5 eV, 2.9 at 5.0 eV, 3.9 at 6.5 eV and 3.8 at 7.0 eV.", "The mean index rises by 0.0705 from 656 to 486 nm, for an Abbe number of 13.5, which doesn't count, since the crystal absorbs at or near those wavelengths.", "Sunlight (AM1.5G) offers 6.0 mA/cm² above the band gap of 2.51 eV, of which a film 500 nm thick on a mirror, with no reflection at its front, absorbs 2.1 by direct transitions. With only the radiative loss of a perfect absorber with that gap, a film's efficiency would be 4.3%.", "A weaker band lies below the main absorption, and the onset at 1 per μm may be either's.", "The remaining notes are on the crystal's structure and ground state.", "The crystal's relaxation moved far from the starting structure.", "The crystal's relaxation began in space group R3 with 10 atoms in the primitive cell, and didn't keep that symmetry.", "The magnetic order is undecided, since the lowest states are too close to rank with confidence. The spins lie 7.4 Å or more apart and hardly couple, so they would be paramagnetic at all but the lowest temperatures.", "The gap depends on the order: in r²SCAN+U+rVV10 and on the same k-points, another state, with opposed spins and no net moment, has a gap that is 0.16 eV wider."]}, "run_times": {"this_property": ["HSE06 single point with band energies (10 atoms, 3×3×3 k-mesh, bands at 9 k-points, spin-polarised): 72 s on 16 vCPUs (Intel Xeon).", "r²SCAN+U+rVV10 single point with independent-particle optics (10 atoms, 144 k-points, 107 bands, k·p interpolation between the k-points, spin-polarised): 2.2 min on 16 vCPUs (Intel Xeon).", "r²SCAN+U+rVV10 single point with independent-particle optics (10 atoms, 144 k-points, 1 k-point for the optics, 26 empty bands, spin-polarised): 2.5 min on 16 vCPUs (Intel Xeon).", "Together these used 95 vCPU-minutes."]}}